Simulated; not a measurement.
{"formula": "MgZrNi10", "space_group": "Pmmm", "property": "magnetic ground state among collinear orders", "method": {"name": "r²SCAN", "program": "dft", "known_error": "On metals of V to Ni other than oxides and halides in our tests, it told rightly whether a magnet has a net moment or is an antiferromagnet in 82 of 96, made strong magnets' net moments 14% too large on average, and gave moments to 13 of 22 that have no magnetic order. Its competing phases and elements may have used any of our builds. Put on one zero, their energies agreed within 0.13 meV per atom in nine of ten, but about one magnetic run in fifty ended in another state."}, "notes": ["The moments are spins alone, and a site's is that within a sphere whose radius is about 0.4 of its atom's shortest bond.", "A label such as Ni1 counts that element's sites, in the structure's order.", "Moments that are too large can reverse the polarisation's sign, as they do in iron.", "In our tests r²SCAN made most magnetic metals' net moments too large, a few by over half. A weak moment can be several times too large, and even a large one may not be real."], "caution": "Some of these results are doubtful; see the notes after them.", "values": {"magnetic_order": "ferromagnetic", "kind_of_order_is_decided_in_this_method": true, "net_moment_μB_per_formula_unit": 4.13, "magnetisation_T": 0.32, "site_moments_μB": {"Zr": -0.12, "Ni1": 0.53, "Ni2": 0.58, "Ni3": 0.37, "Ni4": 0.42, "Ni5": 0.54}, "spin_polarisation_at_fermi_level_percent": -49, "list_of_orders": [{"order": "parallel spins", "energy_meV_per_magnetic_atom": 0}, {"order": "spins opposed in all of the Ni4–Ni4 pairs at 2.69 Å (0.3 μB on only 4/5 of the Ni)", "energy_meV_per_magnetic_atom": 24}, {"order": "spins opposed in none of the Ni1–Ni1 pairs at 3.92 Å and all of the Ni1–Ni2 pairs at 4.69 Å (0.2 μB on only 1/5 of the Ni)", "energy_meV_per_magnetic_atom": 28}]}, "structure": {"cell": {"a": 3.923, "b": 4.7, "c": 8.107}, "sites": [["Mg", "1a", 0, 0, 0], ["Zr", "1g", 0, 0.5, 0.5], ["Ni", "1d", 0.5, 0, 0.5], ["Ni", "1f", 0.5, 0.5, 0], ["Ni", "2q", 0, 0, 0.3318], ["Ni", "2r", 0, 0.5, 0.1658], ["Ni", "4v", 0.5, 0.2523, 0.2526]], "relaxed_in": "r²SCAN", "starting_structure": "a calculated one from the Alexandria database"}, "ground_state": {"method": "r²SCAN", "program": "dft", "energy_above_hull_meV_per_atom": 67}, "notes_on_the_results": {"notes": ["By their coarse meshes of k-points, the list's energies can be several meV off.", "The polarisation is averaged over about 0.1 eV, and is negative since it favours the minority spin.", "This is the lowest state found from 35 collinear starts. The list's distances and energies, per Ni, are from rougher runs with fewer k-points, on the structure relaxed from parallel spins. The list leaves out further states, from +29 up."]}}